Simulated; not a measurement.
{"property": "capture of carriers at a defect's level", "host": "wurtzite ZnO", "formula": "ZnO", "space_group": "P6_3mc", "defect": "N on a site of O next to N on a site of O", "symbol": "N_O–N_O", "level": "(+3/+2)", "method": "Every value is calculated by DFT, and not measured, in our plane-wave PAW DFT code. Each is under its method's name: the screened hybrid HSE06; DD-r²SCAN, which is r²SCAN with a share of 1/ε∞ = 0.229 of unscreened exact exchange; the middle-range hybrid HISS; or plain r²SCAN, whose gap is too narrow. The cell has 140 sites, on r²SCAN's lattice, with one mean-value k-point and smooth cutoffs centred on 510 eV (HSE06 and HISS) and 540 eV (DD-r²SCAN and r²SCAN). Each charge's start came from a search of many sites, shapes and spins in r²SCAN and HSE06, on an earlier build. HSE06 relaxed those starts. To find two states that a downhill path joins, one charge's structure is then given the other charge and relaxed. Each method relaxed both states at those spins, and followed each along the line through the minima, with closed shells kept unpolarised. Lower electronic states were searched for at both minima's structures, and not at the other points. The points take a looser SCF tolerance than the default, which moved a test's energy by under 0.2 meV. Where the carrier leaves its orbital on the defect, the difference of the two curves is extended as a straight line. Levels have Kumagai and Oba's correction (Phys. Rev. B 89, 195205), and count from that method's own band edges. The ions beyond the cell are added, as a second vibration that a point charge displaces, to the relaxation energies, Huang–Rhys factors, light, barriers and cross-sections. Cross-sections follow Alkauskas, Yan and Van de Walle (Phys. Rev. B 90, 075202), on each method's anharmonic curves. All take HSE06's electron–phonon coupling with the bands within 26 meV of the edge, uncorrected for the cell's charge, and a point charge's Sommerfeld factor at HSE06's harmonic mean mass. That analysis is by our own code. There is no spin–orbit coupling, dispersion term, vibrational entropy or narrowing of the gap by vibrations.", "lab_check": {"result": "This kind missed most of the marks that were set before it was compared with measurements. Only its levels passed. The figures are HSE06's, mostly for Si, Ge and GaN, and no gate oxide or silicon nitride was checked.", "levels": "Passed in HSE06 and DD-r²SCAN, and missed in the other two. 55 of 57 were found, and missed by 0.13 eV on average (10% of the gap), and by up to 0.67. DD-r²SCAN's missed by 0.13, HISS's by 0.18 and r²SCAN's by 0.28. Differences within a host missed by 0.14 eV, which is 90% of their mean size, though those over 0.2 eV had the right sign in 93% of pairs. The only three in oxides (Ga₂O₃ and ZnO) were all about 0.4 eV too shallow (34 to 71% of their depth). HSE06's gaps of GaN and AlN are 8% too narrow, and the other hybrids' 5 to 16% too wide. Oxides' gaps may be further off.", "relaxation_energies": "Missed. 20 were too large by 0.17 eV on average (53% of the measured mean), as an offset and not a factor, and the other hybrids' were larger still. In GaN about 0.07 eV of that comes from how the measured ones are defined. Changes within a host were good to 28%, and those over 0.1 eV had the right sign in 96% of pairs. Ten phonon energies were 37% too low, largely as they leave out the ions beyond the cell.", "light": "Missed. All 16 energies were too low, by 0.45 eV on average (17%; DD-r²SCAN's missed by 12% and HISS's by 11%) and by up to 1.3 in ZnO, though changes over 0.2 eV within a host all had the right sign. Ten widths in GaN were within 11% on average, but their order was unreliable.", "cross_sections": "Missed badly. 30 of 44 got a value. The 16 that release under three times their relaxation energy were off by a median factor of 10, and by up to 10⁵. The other 14 were off by a median factor of about 6,000, and by up to 10¹⁰ or more, nearly all too low, as were all 7 at attractive centres.", "barriers": "Missed. The cross-sections' own had a value for only 11, which missed by 0.02 eV on average, or as much as their size. Of the 16 classical barriers on the curves, 8 were under 0.1 eV, and the rest were 0.12 to 2.3 eV. So a high barrier or a small cross-section here doesn't show that the real capture is slow."}, "known_error": "A random sample, of 69 levels of 25 defects, was repeated in HSE06 in a cell about twice as large, at one k-point. In gaps over 2 eV the levels moved by 0.3% of the gap on average, the relaxation energies by 1.5% of their mean and the barriers by 5% of theirs. In narrower gaps those were 1.3%, 7% and 27%, the last mostly in a few cases. Cross-sections typically moved under twofold, but at worst by over 10⁵ (in Ge). By the later, fuller set of those repeats, about one in nine distances between the minima, and one in seven Huang–Rhys factors, moved by 10% or more. Searching 26 crossings in all coordinates changed their barriers by about 20% of their mean, and lowered 5 by over 0.1 eV. In a small cell, VASP's HSE06 repeated 172 sums of the two relaxation energies to 0.3% of their mean in the wider gaps, and to 0.5% in the narrower. In one more it ended in another electronic state, and was 55% higher. A barrier that rests on an extended curve is rough. Searching 61 defects again, with three times the random moves, found a lower state at 7 of their 183 stable charges (4%).", "definitions": "Q is the mass-weighted distance along the straight line from the higher charge's minimum (x = 0) to the lower's (x = 1). A charge's relaxation energy is its energy at the other's structure above its own minimum. Its phonon energy is from the cell's curvature along Q about that minimum, and its Huang–Rhys factor counts the phonons in its relaxation. A barrier on the curves is the least classical energy at which the two states meet, with the carrier at its band's edge. Tunnelling or a crossing off the line can make a real activation energy far lower, and a repulsive centre's field adds to it. Marcus's is (released − λ)²/4λ, for the mean relaxation energy λ, where the two are within twofold. A capture is inverted if it releases more than the final charge's relaxation energy. Light's energies are vertical ones, between the level and that band's edge. They're given where they lie in the gap and both charges keep the carrier on the defect, and don't show that it glows. A width is at half height, for a Gaussian. It takes one vibration along the line for all those in the cell, and so is narrower than they would give wherever soft and stiff ones both take part. A cross-section is for direct capture by many phonons alone, into one final structure, and is the coefficient over √(3kT/m), with the density-of-states mass. It leaves out capture through excited or hydrogen-like states, other vibrations, Auger capture and light, so a real one can be far larger. The carrier is taken to be in its band, though many oxides trap holes by themselves. A host's atom between the sites, with an empty site beside it, has sometimes just swung aside by about 1 Å, with its bonds whole. A small v is a vacancy.", "notes_with_values_in_HSE06_unless_they_name_another_method": ["Some of these results are doubtful; see the notes after them."], "band_gap_eV": {"HSE06": 2.54, "DD-r²SCAN": 3.35, "HISS": 3.46, "r²SCAN": 1.26}, "level_above_valence_band_eV": {"HSE06": 0.48, "DD-r²SCAN": 1.02, "HISS": 1.08, "r²SCAN": -0.38}, "distance_between_the_minima_u½Å": {"HSE06": 6.92, "DD-r²SCAN": 7.0, "HISS": 6.99, "r²SCAN": 6.28}, "longest_move_of_an_atom_Å": {"HSE06": 0.51, "DD-r²SCAN": 0.53, "HISS": 0.56, "r²SCAN": 0.53}, "part_of_each_relaxation_energy_from_ions_beyond_the_cell_eV": 0.21, "states": [{"charge": 3, "net_spin_μB": 1, "structure_in_HSE06": "One N lies 0.69 Å from a 4-fold site of O, with 1 N at 1.09 Å, 4 Zn at 2.35 to 3.01 Å and 3 O at 2.83 to 2.95 Å. One N lies 0.42 Å from a 4-fold site of O, with 1 N at 1.09 Å, 4 Zn at 2.40 to 3.01 Å and 3 O at 2.92 to 3.06 Å. A 4-fold site of O is empty, 2.66 Å from the N and 3.51 Å from the N. Those two atoms are 1.09 Å apart.", "relaxation_is_a_rough_one_from_an_extended_curve_in": "r²SCAN", "relaxation_energy_eV": {"HSE06": 1.04, "DD-r²SCAN": 1.14, "HISS": 1.23, "r²SCAN": 0.76}, "phonon_energy_meV": {"HSE06": 31, "DD-r²SCAN": 34, "HISS": 41, "r²SCAN": 11}, "Huang_Rhys_factor": {"HSE06": 29.0, "DD-r²SCAN": 30.0, "HISS": 28.0, "r²SCAN": 54.0}}, {"charge": 2, "net_spin_μB": 0, "structure_in_HSE06": "One N lies on a 4-fold site of O, with 1 N at 1.09 Å and 3 Zn at 2.24 to 2.78 Å. One N lies 0.82 Å from a 4-fold site of O, with 1 N at 1.09 Å, 4 Zn at 2.37 to 3.05 Å and 4 O at 2.75 to 2.82 Å. A 4-fold site of O is empty, 3.13 Å from the N and 3.56 Å from the N. Those two atoms are 1.09 Å apart. Of the host's other atoms, these have drawn together: Zn–Zn from 3.21 to 2.62 Å, Zn–Zn from 3.21 to 2.61 Å and Zn–O from 3.23 to 2.25 Å.", "relaxation_energy_eV": {"HSE06": 1.1, "DD-r²SCAN": 1.15, "HISS": 1.26, "r²SCAN": 0.92}, "phonon_energy_meV": {"HSE06": 34, "DD-r²SCAN": 37, "HISS": 44, "r²SCAN": 15}, "Huang_Rhys_factor": {"HSE06": 29.0, "DD-r²SCAN": 29.0, "HISS": 27.0, "r²SCAN": 49.0}}], "electron_capture": {"reaction": "N_O–N_O(+3) + e⁻ → N_O–N_O(+2)", "centre": "attractive", "energy_released_eV": {"HSE06": 2.06, "DD-r²SCAN": 2.33, "HISS": 2.38, "r²SCAN": 1.64}, "barrier_rests_on_an_extended_curve_in": "HSE06, DD-r²SCAN and HISS", "Marcus's_barrier_eV": {"HSE06": 0.23, "DD-r²SCAN": 0.3, "HISS": 0.26, "r²SCAN": 0.19}, "emitted_light_eV": {"HSE06": 0.96, "DD-r²SCAN": 1.17, "HISS": 1.12, "r²SCAN": 0.73}, "its_width_at_0_K_eV": {"r²SCAN": 0.34}, "doubts_on_the_cross_section": "The coupling was taken at a minimum beyond the stretch over which the curves follow one orbital, so it may be another orbital's. An attractive centre often captures much faster through its hydrogen-like states.", "direct_multiphonon_cross_section_at_300_K_cm²": {"HSE06": 2e-16, "DD-r²SCAN": 2.7e-18, "HISS": 8.5e-18}, "its_range_among_the_hybrids_in_decades": 1.9, "in_HSE06": {"coupling_eV_per_u½Å": 0.066, "coupling_taken_at": "N_O–N_O(+2)", "Sommerfeld_factor_at_300_K": 27.0, "coefficient_at_300_K_cm³_per_s": 4.7e-09, "cross_section_cm²": {"150 K": 1.4e-16, "450 K": 4.8e-16}, "its_activation_energy_near_300_K_eV": 0.04}}, "hole_capture": {"reaction": "N_O–N_O(+2) + h⁺ → N_O–N_O(+3)", "centre": "repulsive", "energy_released_eV": {"HSE06": 0.48, "DD-r²SCAN": 1.02, "HISS": 1.08, "r²SCAN": -0.38}, "barrier_rests_on_an_extended_curve_in": "HSE06, DD-r²SCAN and HISS", "barrier_on_the_curves_eV": {"DD-r²SCAN": 0.01, "HISS": 0.02}, "Marcus's_barrier_eV": {"HSE06": 0.08, "DD-r²SCAN": 0.0, "HISS": 0.01, "r²SCAN": 0.45}, "absorbed_light_that_frees_the_carrier_eV": {"HSE06": 1.59, "DD-r²SCAN": 2.18, "HISS": 2.34, "r²SCAN": 0.53}, "doubts_on_the_cross_section": "The coupling was taken at a minimum beyond the stretch over which the curves follow one orbital, so it may be another orbital's. A point charge overstates the repulsion of so heavy or weakly screened a carrier.", "direct_multiphonon_cross_section_at_300_K_cm²": {"HSE06": 2.7e-24, "DD-r²SCAN": 1.3e-20, "HISS": 1.3e-20}, "its_range_among_the_hybrids_in_decades": 3.7, "in_HSE06": {"coupling_eV_per_u½Å": 0.0032, "coupling_taken_at": "N_O–N_O(+3)", "Sommerfeld_factor_at_300_K": 7.1e-06, "coefficient_at_300_K_cm³_per_s": 2.4e-17, "cross_section_cm²": {"150 K": "under 1e-24", "450 K": 2.1e-22}}}, "agreement_between_methods": {"the_level_lies": {"in the gap's lower half": "HSE06, DD-r²SCAN and HISS", "outside the gap": "r²SCAN"}, "the_lower_barrier_on_the_curves_is": {"the hole's": "HSE06, DD-r²SCAN and HISS", "the electron's": "r²SCAN"}, "the_electron's_capture_is": {"inverted": "HSE06, DD-r²SCAN, HISS and r²SCAN"}, "the_hole's_capture_is": {"not inverted": "HSE06, DD-r²SCAN, HISS and r²SCAN"}, "range_of_λ_among_the_hybrids_as_percent_of_its_mean": 15}, "atoms_in_HSE06": {"orbital_that_takes_the_carrier": "By Löwdin's projections at x = 0.4 and one k-point, which can make like atoms differ, it has 26% on Zn1 (mostly s), 11% on Zn2 (mostly s), 10% on Zn3 (mostly s) and 8% on Zn4 (mostly s), and 6% on the half of the atoms that is furthest from the defect.", "bonds_and_near_distances_that_change_most_Å_from_+3_to_+2": ["Zn1–N1 2.351 → 2.636", "Zn1–Zn2 2.899 → 2.616", "Zn1–Zn3 2.896 → 2.614", "Zn6–N1 2.412 → 2.238", "Zn5–O3 2.400 → 2.254", "Zn4–O2 1.902 → 1.990"], "columns": "atom | place at x = 0, in Å from the defect's middle | move to x = 1, in Å | moments at x = 0 and 1, in μB | Bader charges likewise", "nearest_atoms": ["N1 | -0.35 0.36 -0.47 | 0.12 0.38 -0.32 | 0.03 0.00 | -0.08 -0.11", "N2 | 0.32 0.79 -1.22 | 0.26 -0.37 -0.23 | 0.03 0.00 | -0.04 0.01", "Zn1 | 0.03 -1.89 0.10 | 0.00 0.23 0.18 | 0.28 0.00 | 0.90 0.68", "Zn2 | 1.80 -2.20 2.37 | -0.20 0.14 -0.03 | 0.12 0.00 | 1.16 1.08", "Zn3 | -1.73 -2.21 2.38 | 0.20 0.15 -0.04 | 0.12 0.00 | 1.16 1.08", "Zn4 | 0.03 1.06 2.43 | -0.01 -0.48 -0.16 | 0.06 0.00 | 1.25 1.09", "Zn5 | 0.07 0.74 -3.61 | -0.02 -0.01 -0.14 | 0.00 0.00 | 1.30 1.30", "Zn6 | -2.11 1.97 -0.09 | 0.10 -0.07 0.00 | 0.00 0.00 | 1.29 1.29", "Zn7 | 2.15 1.95 -0.13 | 0.01 -0.01 0.06 | 0.00 0.00 | 1.29 1.27", "O1 | -1.59 -2.15 -0.87 | 0.08 0.09 0.03 | 0.04 0.00 | -1.27 -1.29", "O2 | 1.68 1.68 1.70 | -0.04 -0.06 0.03 | 0.01 0.00 | -1.29 -1.29", "O3 | 0.04 0.72 -6.01 | -0.01 0.00 0.01 | 0.00 0.00 | -1.31 -1.32"]}, "curves_in_HSE06": {"columns": "x | Q in u½Å | the cell's energy in eV above its own minimum, of N_O–N_O(+3) | of N_O–N_O(+2). Brackets mark a point that the curve leaves out, as one charge's electrons are changing their state there or before it, and a dash one that wasn't obtained.", "points": ["-0.66 | -4.55 | 2.515 | (4.041)", "-0.45 | -3.15 | 1.352 | (2.639)", "-0.30 | -2.04 | 0.598 | (1.764)", "-0.19 | -1.28 | 0.233 | (1.318)", "0.00 | 0.00 | 0.000 | (0.892)", "0.20 | 1.38 | 0.192 | (0.795)", "0.40 | 2.77 | 0.523 | 0.783", "0.60 | 4.15 | 0.691 | 0.583", "0.80 | 5.53 | (0.691) | 0.214", "1.00 | 6.92 | (0.828) | 0.000", "1.18 | 8.14 | (1.349) | 0.244", "1.27 | 8.81 | (1.843) | 0.610", "1.41 | 9.73 | (2.714) | 1.398", "1.55 | 10.72 | – | 2.582"]}, "host_crystal": {"primitive_cell_Å": ["3.2354 0.0000 0.0000", "-1.6177 2.8020 0.0000", "0.0000 0.0000 5.2115"], "supercell_matrix": [[2, 4, -1], [1, -3, -1], [-4, -3, -1]], "nearest_image_Å": 12.4, "means_over_directions_in_r²SCAN": {"optical_permittivity": 4.36, "static_permittivity": 9.08, "mean_longitudinal_optical_phonon_meV": 70}, "masses_of_one_band_and_valley_in_HSE06": {"electron": {"density_of_states": 0.25, "harmonic_mean": 0.25}, "hole": {"density_of_states": 1.7, "harmonic_mean": 0.7}}}, "notes_on_the_results": {"notes_with_values_in_HSE06_unless_they_name_another_method": ["This N_O–N_O(+3) lies 0.33 eV above the lowest that was found at that charge, and so is metastable. The level between the two charges' lowest states is at 0.81 eV from the valence band's edge.", "The search for starts, in HSE06 or r²SCAN, met a state well under its own lowest N_O–N_O(+3), at this charge or another, in which the host had rearranged further or another defect had formed. That state wasn't taken as a start.", "In HSE06, DD-r²SCAN and HISS the curves leave out one or more points at or between the minima, from where the energy or slope breaks from their trend, so barriers beyond that are less sure.", "In HISS a curve has a hump between the minima, so the straight line is a poor path, and its barriers, phonon energies and cross-sections may be far off.", "In r²SCAN an atom ended over 0.25 Å from its start, so the values are for another structure than HSE06's.", "In r²SCAN the level lies outside the gap, so one of the two charges would give up its carrier to a band."]}, "run_times": ["HSE06 relaxation and search for lower electronic states in our DFT code, 4 runs (140 atoms): 24 to 124 s each on one H100.", "HSE06 in our DFT code: both charges' relaxations, the points of both curves, and the searches for lower electronic states (140 atoms): 172 s on one H100.", "HSE06 relaxation of the perfect supercell, and band edges in the primitive cell, in our DFT code (140 atoms): 13 s on one H200.", "HSE06 electron–phonon couplings with the band edges in our DFT code (140 atoms): 98 s on one H100.", "DD-r²SCAN in our DFT code: both charges' relaxations, the points of both curves, and the searches for lower electronic states (140 atoms): 201 s on one H100.", "DD-r²SCAN relaxation of the perfect supercell, and band edges in the primitive cell, in our DFT code (140 atoms): 17 s on one H200.", "HISS in our DFT code: both charges' relaxations, the points of both curves, and the searches for lower electronic states (140 atoms): 210 s on one H100.", "HISS relaxation of the perfect supercell, and band edges in the primitive cell, in our DFT code (140 atoms): 26 s on one H200.", "r²SCAN in our DFT code: both charges' relaxations, the points of both curves, and the searches for lower electronic states (140 atoms): 776 s on 32 vCPUs (AMD EPYC 9755).", "r²SCAN relaxation of the perfect supercell, and band edges in the primitive cell, in our DFT code (140 atoms): 12 s on 32 vCPUs (AMD EPYC)."]}